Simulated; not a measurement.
{"formula": "Rb4Hg3F10", "space_group": "I4/mmm", "property": "band gap under pressure", "method": {"name": "r²SCAN, from cells of slightly less and more volume with the shape and atoms relaxed, at 0 K", "program": "dft", "known_error": "In our tests of r²SCAN on nine mostly stiff crystals without moments, the gap's dE/d ln V was on average 1.0 eV from the measured one and its dE/dP 7 meV per GPa, though a soft crystal's error per GPa can be many times that."}, "notes": ["The slopes leave out spin–orbit coupling, which can change them.", "The remaining notes are on the crystal's structure and ground state.", "The gap of a halide in r²SCAN is typically 25 to 35% too narrow, by our tests.", "With spin–orbit coupling a gap in r²SCAN is usually too narrow, so it needn't be nearer the real one than the gap without."], "structure": {"cell": {"a": 4.559, "c": 31.697}, "sites": [["Rb", "4e", 0, 0, 0.2989], ["Rb", "4e", 0, 0, 0.4304], ["Hg", "2a", 0, 0, 0], ["Hg", "4e", 0, 0, 0.1431], ["F", "4c", 0, 0.5, 0], ["F", "4e", 0, 0, 0.0714], ["F", "4e", 0, 0, 0.2136], ["F", "8g", 0, 0.5, 0.1397]], "relaxed_in": "r²SCAN", "starting_structure": "a calculated one from the Alexandria database"}, "values": {"gap_slope_with_pressure_meV_per_GPa": -33.2, "gap_slope_with_log_volume_eV": 1.59, "least_direct_gap_slope_with_log_volume_eV": -1.78, "hydrostatic_bulk_modulus_GPa": 47.8}, "ground_state": {"method": "r²SCAN", "program": "dft", "energy_above_hull_meV_per_atom": 6, "band_gap_eV": 1.5, "band_gap_with_spin_orbit_eV": 1.39, "magnetic_order": "none"}, "notes_on_the_results": {"notes": ["With 2% less and more volume (steps of 0.02 in ln V), and the shape and atoms relaxed, the pressure changes by +1.00 and −0.91 GPa, which is a bulk modulus of 47.8 GPa. Each 1% of volume changes a by 0.33% and c by 0.34%.", "The r²SCAN gap changes by −34 meV when squeezed and by +30 meV when stretched, so dE/d ln V is 1.59 eV and dE/dP is −33.2 meV per GPa.", "The least direct gap changes by +35 meV when squeezed and by −36 meV when stretched, so its dE/d ln V is −1.78 eV and its dE/dP is 37.2 meV per GPa."]}, "run_times": {"this_property": ["r²SCAN relaxation in a fixed cell, 5 runs (17 atoms, 128 k-points): from 11 s (2 steps) to 17 s (4 steps) on 16 vCPUs (Intel Xeon), summing to 70 s.", "r²SCAN single point with band energies, 3 runs (17 atoms, 25 k-points, bands at 35 k-points): 20 to 23 s each on 4 vCPUs (Intel Xeon), summing to 66 s.", "Together these used 23 vCPU-minutes."]}}